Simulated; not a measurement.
{"formula": "TaSi2", "space_group": "P6_422", "property": "relaxed structure and ground state", "method": {"name": "r²SCANh", "program": "dft", "in_general": "The crystal is relaxed with density functional theory in a plane-wave PAW code, using r²SCANh, a hybrid of r²SCAN with a tenth of exact exchange, with spin. DFT starts from a learned potential's guess (PET-MAD or PET-OMat) where that lies near the starting structure, and from the starting structure too where the guess goes far. A few collinear magnetic orders are tried wherever a moment survives, and the relaxation keeps the starting symmetry unless such an order lowers it. All this is at 0 K, for perfectly ordered crystals, without zero-point energy, spin–orbit coupling, a Hubbard U or long-range dispersion forces. Here r²SCAN relaxes each crystal first and searches its magnetic orders. r²SCANh then relaxes it again on a coarser k-mesh, and its energy is corrected to the usual mesh by the change that r²SCAN shows between the two. That leaves an error of about 2 meV per atom in an insulator, and up to 20 in a metal. Where both functionals give a crystal no moments and a gap of over 0.15 eV, and r²SCAN shows that the coarser mesh displaces its structure, that is corrected in the same way."}, "notes": ["r²SCANh began from r²SCAN's result, and ran on a coarser k-mesh. Its energy is corrected to the usual mesh by the change that r²SCAN shows between the two, which in a metal leaves it uncertain by 5 to 20 meV per atom."], "structure": {"cell": {"a": 4.766, "c": 6.553}, "sites": [["Ta", "3c", 0.5, 0, 0], ["Si", "6i", 0.1584, 0.3168, 0]], "relaxed_in": "r²SCANh", "starting_structure": "a measured one from the Crystallography Open Database", "before_relaxation": {"space_group": "P6_422", "cell": {"a": 4.784, "c": 6.57}, "sites": [["Ta", "3c", 0.5, 0, 0], ["Si", "6i", 0.159, 0.318, 0]]}}, "values": {"volume_Å3_per_atom": 14.32, "density_g_per_cm3": 9.17, "formation_energy_eV_per_atom": -0.497, "band_gap_eV": 0.0, "magnetic_order": "none"}, "measured": ["Measured at an unlisted temperature: a = 4.784 Å and c = 6.570 Å (Materials Research Society Symposia Proceedings 646 N4.3.1, 2001; COD 1532207). The relaxed volume is 1.0% smaller. In the measured cell, the relaxed fractional coordinates put every atom within 0.01 Å of its measured place."], "notes_on_the_results": {"notes": ["Relaxed TaSi₂: space group P6_422, 9 atoms in the primitive cell, 14.32 Å³ per atom, 9.17 g/cm³", "Neighbours: Ta has 10 Si (4 at 2.60, 4 at 2.72 and 2 at 2.82 Å) and 4 Ta at 3.23 Å. Si has 5 Si (2 at 2.55, 1 at 2.62 and 2 at 2.82 Å) and 5 Ta (2 at 2.60, 2 at 2.72 and 1 at 2.82 Å).", "Formation energy: −0.497 eV per atom, from bcc Ta (space group Im-3m) and Si (space group Fd-3m).", "Magnetism: no moments. No lower state with moments came from a search in r²SCAN, or from a start with high spins in r²SCANh.", "r²SCAN had relaxed the crystal to 14.41 Å³ per atom.", "Band gap (r²SCANh): none, so it is a metal."]}, "run_times": {"this_calculation": ["r²SCAN single point, 7 runs (9 atoms): from 5 s (108 k-points) to 29 s (384 k-points, spin-polarised, light settings) on 4 vCPUs, summing to 90 s.", "r²SCAN relaxation (9 atoms, 384 k-points, 5 steps): 16 s on 4 vCPUs (Intel Xeon Platinum 8488C).", "r²SCANh single point, 3 runs (9 atoms, 108 k-points): from 40 s to 2.1 min (spin-polarised) on 16 vCPUs, summing to 4.3 min.", "r²SCANh relaxation (9 atoms, 108 k-points, 4 steps): 1.9 min on 16 vCPUs (Intel Xeon).", "Together these used 1.8 vCPU-hours."]}}